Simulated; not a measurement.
{"formula": "Zr2PdAu", "space_group": "Pmc2_1", "property": "electric field gradients and quadrupole couplings", "method": {"name": "r²SCAN", "program": "our DFT code", "known_error": "These runs use our DFT code's usual PAW data, as the ground state did."}, "notes": ["The gradients are for atoms at rest. Vzz is the tensor's principal value of largest size. A coupling is the size of eQVzz/h, for the isotope's tabulated quadrupole moment Q (Stone, IAEA, INDC(NDS)-0833, 2021). A site's number counts its element's sites in the structure's order.", "Spin–orbit coupling is left out, which can move the gradients at and beside Au. In our tests it moved some heavy elements' by next to nothing, and Bi's in Bi₂Se₃ by over half.", "The gradients are those of the magnetic state, whose order, uneven filling of the orbitals or slight distortion can give a site a gradient or an asymmetry that the structure's symmetry forbids. Where it makes a site's atoms differ, the largest is given. An NQR line leaves out the hyperfine field of that order, which would split it."], "caution": "Some of these results are doubtful; see the notes after them.", "structure": {"cell": {"a": 4.42, "b": 5.562, "c": 6.405}, "sites": [["Zr", "2a", 0, 0.1218, 0], ["Zr", "2b", 0.5, 0.3974, 0.343], ["Pd", "2a", 0, 0.4007, 0.6239], ["Au", "2b", 0.5, 0.0971, 0.715]], "relaxed_in": "r²SCAN", "starting_structure": "a guess, made by putting other elements into another crystal's structure, and relaxing or resizing it with learned potentials"}, "values": {"sites": {"Zr1": {"Vzz_1e21_V_per_m2": -4.75, "asymmetry": 0.62, "isotope": "91Zr", "quadrupole_coupling_size_MHz": 20.2, "highest_NQR_line_MHz": 5.69}, "Zr2": {"Vzz_1e21_V_per_m2": -4.96, "asymmetry": 0.6, "isotope": "91Zr", "quadrupole_coupling_size_MHz": 21.1, "highest_NQR_line_MHz": 5.97}, "Pd": {"Vzz_1e21_V_per_m2": 7.02, "asymmetry": 0.01, "isotope": "105Pd", "quadrupole_coupling_size_MHz": 112, "highest_NQR_line_MHz": 33.6}, "Au": {"Vzz_1e21_V_per_m2": 25.9, "asymmetry": 0.1, "Vzz_axis": "at 85° to its shortest bond (to Pd)", "isotope": "197Au", "quadrupole_coupling_size_MHz": 343, "highest_NQR_line_MHz": 172}}}, "ground_state": {"method": "r²SCAN", "program": "our DFT code", "energy_above_hull_meV_per_atom": 21, "magnetic_order": "ferromagnetic", "kind_of_order_is_decided_in_this_method": false}, "notes_on_the_results": {"notes": ["Among the atoms of Au, Vzz lies along 2 different directions.", "By Löwdin's projections in our DFT code, Au's d orbitals hold 9.47 electrons, and dxy + dx²−y² − (dxz + dyz)/2 − dz² is −0.05, with z along the axis of Vzz. These counts move charge from anions to cations, so they compare only between sites with like neighbours, and to about 0.03 electron. A positive imbalance makes Vzz more positive, but uneven p orbitals, which aren't counted, often outweigh it.", "The gradient at Pd is what is left of large parts that cancel. In our repeats of gradients over 0.3 × 10²¹ V/m² that passed our other checks, our DFT code's and VASP's sizes differed by over a quarter at 3 of 36 sites of Pd.", "The gradient at Au is less sure than the known error says. Those of linear gold(I) were 11 to 38% too small, and those of square-planar gold(III) up to 1.9 mm/s off, most of all where the measured one is near zero.", "At Zr1, Zr2 and Pd, a coarser mesh of k-points may change the gradient by up to a quarter, or by 0.04 × 10²¹ V/m² where it is small.", "The remaining notes are on the crystal's structure and ground state.", "The magnetic order is undecided, since the lowest states are too close to rank with confidence. DFT often gives a metal weak moments that the real one lacks, so this one's may not be real."]}, "run_times": {"this_property": ["Our DFT code, r²SCAN single point with electric field gradients (8 atoms, 2,520 k-points, spin-polarised): 5.4 min on 16 vCPUs (Intel Xeon).", "Our DFT code, r²SCAN single point with electric field gradients on a coarser k-mesh as a check (8 atoms, 1,120 k-points, spin-polarised): 3.1 min on 16 vCPUs (Intel Xeon).", "Our DFT code, r²SCAN single point (8 atoms, 588 k-points, spin-polarised): 78 s on 16 vCPUs (AMD EPYC).", "Together these used 2.6 vCPU-hours."]}}